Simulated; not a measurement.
{"formula": "Mg2ZnMnO4", "space_group": "I-42m", "property": "refractive index and optical absorption", "method": {"name": "r²SCAN+U by independent particles, moved to HSE06's gap, without excitons, local fields, phonons or spin–orbit coupling", "program": "dft", "known_error": "We have no test on magnets, and in our tests on 54 other crystals with direct gaps over 1.2 eV, it missed the refractive index measured below the gap by 3% on average."}, "notes": ["In a magnet one shift for all transitions is crude, and those within an ion's own shell, which colour many such crystals, are missing.", "The onsets share the error of HSE06's gap. In our tests on eight chalcogenides of divalent manganese, HSE06 missed the measured gap by 0.3 eV on average, and was about 1 eV too narrow in the one oxide.", "The remaining notes are on the crystal's structure and ground state.", "In our tests on oxides of divalent Mn or Ni, the gap in r²SCAN with a U was mostly too narrow, by up to 1.8 eV.", "r²SCAN+U can choose the wrong magnetic order, or give one to a crystal that really has none."], "caution": "Some of these results are doubtful; see the notes after them.", "structure": {"cell": {"a": 4.617, "c": 9.164}, "sites": [["Mg", "4d", 0, 0.5, 0.25], ["Zn", "2a", 0, 0, 0], ["Mn", "2b", 0, 0, 0.5], ["O", "8i", 0.2429, 0.2429, 0.1294]], "relaxed_in": "r²SCAN+U (U = 1.7 eV on Mn)", "starting_structure": "a calculated one from the Alexandria database"}, "values": {"refractive_index_at_long_wavelengths": 1.8, "electronic_permittivity": 3.26, "refractive_index_at_589_nm": 1.86, "refractive_index_at_589_nm_by_polarisation": {"across c": 1.86, "along c": 1.85}, "birefringence_at_long_wavelengths": 0.006, "birefringence_at_589_nm": 0.014, "abbe_number": null, "onset_of_direct_absorption_at_1_per_μm_eV": 2.74, "onset_above_band_gap_eV": 0.07, "onset_of_direct_absorption_at_10_per_μm_eV": 4.99, "direct_absorption_at_589_nm_per_μm": 0, "efficiency_of_an_ideal_solar_cell_0.5_μm_thick_by_direct_absorption_percent": 7.6}, "ground_state": {"method": "r²SCAN+U", "program": "dft", "energy_above_hull_meV_per_atom": 82, "magnetic_order": "antiferromagnetic"}, "notes_on_the_results": {"notes": ["Every transition is moved up by 0.91 eV, which makes the least direct gap 2.67 eV, as in HSE06. That is also its band gap.", "The transition across r²SCAN+U's least direct gap is weak: its Kane energy 2|p|²/m is 0.54 eV, as a mean over polarisations (0.81 across c and 0.00 along c). The first transition at that point whose mean Kane energy is 1 eV or more lies 1.89 eV higher.", "Some polarisation reaches 1 per μm at 2.69 eV, and at 3.02 eV all of them do, a spread of 0.33 eV. By axis, it is first reached at 2.72 eV across c and 3.02 eV along c.", "Up to 10 eV, the mean ε₂, smoothed by 0.1 eV, has a peak of 3.5 at 7.9 eV.", "The mean index rises by 0.0576 from 656 to 486 nm, for an Abbe number of 14.9, which doesn't count, since the crystal absorbs at or near those wavelengths.", "Sunlight (AM1.5G) offers 4.3 mA/cm² above the band gap of 2.67 eV, of which a film 500 nm thick on a mirror, with no reflection at its front, absorbs 3.5. With only the radiative loss of a perfect absorber with that gap, a film's efficiency would be 7.6%.", "The order of its spins splits polarisations that the given structure makes alike, so the spread of the onsets is unsure, and the birefringence may owe something to that order."]}, "run_times": {"this_property": ["HSE06 single point with band energies (16 atoms, 48 k-points, bands at 4 k-points, spin-polarised): 37 s on 16 vCPUs (AMD EPYC).", "r²SCAN+U single point with independent-particle optics (16 atoms, 216 k-points, 126 bands, k·p interpolation between the k-points, spin-polarised): 75 s on 16 vCPUs (AMD EPYC).", "r²SCAN+U single point with independent-particle optics (16 atoms, 216 k-points, 1 k-point for the optics, 33 empty bands, spin-polarised): 39 s on 16 vCPUs (AMD EPYC).", "Together these used 40 vCPU-minutes."]}}